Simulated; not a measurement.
{"formula": "Ba3SrIr", "space_group": "Cc", "property": "electric field gradients and quadrupole couplings", "method": {"name": "r²SCAN+rVV10", "program": "dft", "known_error": "These runs use the DFT code's usual PAW data, as the ground state did."}, "notes": ["The gradients are for atoms at rest. Vzz is the tensor's principal value of largest size. A coupling is the size of eQVzz/h, for the isotope's tabulated quadrupole moment Q (Stone, IAEA, INDC(NDS)-0833, 2021). A site's number counts its element's sites in the structure's order.", "Spin–orbit coupling is left out, which can move the gradients at and beside Ir. In our tests it moved some heavy elements' by next to nothing, and Bi's in Bi₂Se₃ by over half.", "The gradients are those of the magnetic state, whose order, uneven filling of the orbitals or slight distortion can give a site a gradient or an asymmetry that the structure's symmetry forbids. Where it makes a site's atoms differ, the largest is given. An NQR line leaves out the hyperfine field of that order, which would split it."], "caution": "Some of these results are doubtful; see the notes after them.", "values": {"sites": {"Ba1": {"Vzz_1e21_V_per_m2": -2.99, "asymmetry": 0.57, "isotope": "137Ba", "quadrupole_coupling_size_MHz": 17.1, "highest_NQR_line_MHz": 8.98}, "Ba2": {"Vzz_1e21_V_per_m2": 5.01, "asymmetry": 0.82, "isotope": "137Ba", "quadrupole_coupling_size_MHz": 28.6, "highest_NQR_line_MHz": 15.8}, "Ba3": {"Vzz_1e21_V_per_m2": 4.46, "asymmetry": 0.57, "isotope": "137Ba", "quadrupole_coupling_size_MHz": 25.5, "highest_NQR_line_MHz": 13.4}, "Sr": {"Vzz_1e21_V_per_m2": -4.12, "asymmetry": 0.11, "isotope": "87Sr", "quadrupole_coupling_size_MHz": 30.4, "highest_NQR_line_MHz": 5.06}, "Ir": {"Vzz_1e21_V_per_m2": -6.39, "asymmetry": 0.7, "Vzz_axis": "at 88° to its shortest bond (to Ba)", "isotope": "191Ir", "quadrupole_coupling_size_MHz": 126, "highest_NQR_line_MHz": 68.0}}}, "structure": {"cell": {"a": 8.76, "b": 17.565, "c": 7.759, "beta": 124.01}, "sites": [["Ba", "4a", 0, 0.0662, 0], ["Ba", "4a", 0.004, 0.1952, 0.5302], ["Ba", "4a", 0.4839, 0.1904, 0.4692], ["Sr", "4a", 0.4808, 0.0657, 1.0001], ["Ir", "4a", 0.2349, 0.1801, 0.9989]], "relaxed_in": "r²SCAN+rVV10", "starting_structure": "a calculated one from the Alexandria database"}, "ground_state": {"method": "r²SCAN+rVV10", "program": "dft", "energy_above_hull_meV_per_atom": 14, "magnetic_order": "ferromagnetic", "kind_of_order_is_decided_in_this_method": false}, "notes_on_the_results": {"notes": ["The gradient at Ir is less sure than the known error says.", "At Ba1, Ba2, Ba3 and Sr, a coarser mesh of k-points may change the gradient by up to a quarter, or by 0.04 × 10²¹ V/m² where it is small.", "Where the asymmetry is near 1, Vzz's sign and axis say little.", "The remaining notes are on the crystal's structure and ground state.", "The magnetic order is undecided, since no order with opposed spins was tried. DFT often gives a metal weak moments that the real one lacks, so this one's may not be real."]}, "run_times": {"this_property": ["r²SCAN+rVV10 single point with electric field gradients (10 atoms, 880 k-points, spin-polarised): 20 min on 16 vCPUs (Intel Xeon).", "r²SCAN+rVV10 single point with electric field gradients on a coarser k-mesh as a check (10 atoms, 384 k-points, spin-polarised): 4.6 min on 16 vCPUs (Intel Xeon).", "Together these used 6.6 vCPU-hours."]}}